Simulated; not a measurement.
{"formula": "Y6MgIn", "space_group": "P4/mmm", "property": "magnetic moments under pressure", "method": {"name": "r²SCAN, from cells of slightly less and more volume with the shape and atoms relaxed, at 0 K", "program": "dft", "known_error": "In our tests of r²SCAN on three strongly magnetic metals, the net moment's fall with pressure was within 12% of the measured one in two of them, but three times too small in YFe₂, and in 29 crystals whose d ln m/d ln V was 1 or more, another meta-GGA found no magnetic order in half, and typically differed by a factor of two in the rest."}, "caution": "The crystal's structure or ground state is in some doubt; see the notes after the results.", "structure": {"cell": {"a": 4.908, "c": 9.928}, "sites": [["Y", "1a", 0, 0, 0], ["Y", "1b", 0, 0, 0.5], ["Y", "4i", 0, 0.5, 0.2548], ["Mg", "1c", 0.5, 0.5, 0], ["In", "1d", 0.5, 0.5, 0.5]], "relaxed_in": "r²SCAN", "starting_structure": "a calculated one from the Alexandria database"}, "values": {"log_moment_slope_with_log_volume": 1.1, "hydrostatic_bulk_modulus_GPa": 43.5}, "ground_state": {"method": "r²SCAN", "program": "dft", "energy_above_hull_meV_per_atom": 61, "magnetic_order": "ferromagnetic", "kind_of_order_is_decided_in_this_method": false}, "notes_on_the_results": {"notes": ["With 2% less and more volume (steps of 0.02 in ln V), and the shape and atoms relaxed, in the same magnetic order, the pressure changes by +0.90 and −0.84 GPa, which is a bulk modulus of 43.5 GPa. Each 1% of volume changes a by 0.33% and c by 0.34%.", "The integral of the spin density's size, which is 0.46 μB per atom, changes by −2.31% when squeezed and by +2.08% when stretched, so d ln m/d ln V is 1.10. The net moment changes by −0.073 and +0.064 μB per formula unit.", "The remaining notes are on the crystal's structure and ground state.", "The magnetic order is undecided, since the lowest states are too close to rank with confidence. DFT often gives a metal weak moments that the real one lacks, so this one's may not be real."]}, "run_times": {"this_property": ["r²SCAN relaxation in a fixed cell, 7 runs (8 atoms, 384 k-points, spin-polarised): from 15 s (1 step) to 39 s (3 steps) on 16 vCPUs, summing to 2.6 min."]}}